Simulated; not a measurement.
{"formula": "Rb2AgCoO4", "space_group": "Amm2", "property": "relaxed structure and formation energy", "method": {"name": "r²SCAN+U (U = 2.3 eV on Co)", "program": "dft", "known_error": "On oxides and halides with a U in our tests, it missed measured formation enthalpies by 0.03 eV per atom and volumes by 1% on average. Its competing phases and elements may have used any of our builds. Put on one zero, their energies agreed within 0.13 meV per atom in nine of ten, but about one magnetic run in fifty ended in another state."}, "notes": ["A learned potential took the relaxation's first steps, and DFT finished it. No distortion of lower symmetry was looked for, except any that an order of spins or orbitals brings, so the crystal may be unstable against one.", "The hull is built from a list of measured and predicted phases of these elements, in the same method. Most of those were relaxed by a learned potential and then loosely by DFT, which in a few left the potential's cell as it was.", "The energies of the metals with a U, and of O₂, F₂ and Cl₂, each have a shift that is fitted to measured formation enthalpies.", "A label such as Rb1 counts that element's sites, in the structure's order.", "The formation energy is relative to bcc Rb, fcc Ag, Co's fitted energy and O₂'s fitted energy.", "Our list of phases has no other structure of this formula, so none was compared.", "Its gap is called direct or indirect in the zone of the magnetic cell, which is twice as large as the crystal's primitive cell and folds its bands.", "In our tests on oxides, the gap in r²SCAN with a U missed measured ones by 0.5 eV on average, and was about as often too wide as too narrow.", "r²SCAN+U can choose the wrong magnetic order, or give one to a crystal that really has none."], "caution": "Some of these results are doubtful; see the notes after them.", "values": {"formation_energy_eV_per_atom": -1.113, "energy_above_hull_meV_per_atom": 21, "band_gap_eV": 1.61, "gap_is_direct": false, "least_direct_gap_eV": 1.63, "density_g_per_cm3": 4.08, "volume_Å3_per_atom": 20.44, "magnetic_order": "antiferromagnetic", "kind_of_order_is_decided_in_this_method": true, "net_moment_μB_per_formula_unit": 0.0, "dimensions_of_bonding": 3, "is_polar": true, "nearest_neighbours_Å": {"Co–O": 1.84, "Ag–O": 1.99, "Rb–O": 2.77}, "neighbours": {"Rb1": "6 O (2 at 2.86 and 4 at 3.02 Å)", "Rb2": "6 O (2 at 2.77 and 4 at 2.91 Å)", "Ag": "4 O at 1.99 Å [AgO₄ square, angles 79 to 103°]", "Co": "4 O at 1.84 Å [CoO₄ square, angles 87 to 95°]", "O1": "1 Co at 1.84 Å, 1 Ag at 1.99 Å (Co–O–Ag 97°) and 3 Rb (1 at 2.77 and 2 at 3.02 Å)", "O2": "1 Co at 1.84 Å, 1 Ag at 1.99 Å (Co–O–Ag 97°) and 3 Rb (1 at 2.86 and 2 at 2.91 Å)"}, "shortest_distances_of_other_pairs_Å": {"Ag–Co": 2.86, "Rb–Co": 3.39, "Rb–Ag": 3.41, "Rb–Rb": 3.9}, "lowest_mixture_of_other_formulas": [{"formula": "Rb2CoO3", "space_group": "Cmce", "share_of_atoms": 0.5, "formation_energy_eV_per_atom": -1.4, "structure_is_from": "Alexandria"}, {"formula": "RbAgO2", "space_group": "Cmcm", "share_of_atoms": 0.333, "formation_energy_eV_per_atom": -0.834, "structure_is_from": "the Materials Project"}, {"formula": "AgCoO2", "space_group": "P6_3/mmc", "share_of_atoms": 0.167, "formation_energy_eV_per_atom": -0.935, "structure_is_from": "the Materials Project"}], "energy_above_that_mixture_meV_per_atom": 21}, "structure": {"cell": {"a": 5.72, "b": 4.672, "c": 12.24}, "sites": [["Rb", "2a", 0, 0, 0], ["Rb", "2b", 0.5, 0, 0.3986], ["Ag", "2a", 0, 0, 0.7026], ["Co", "2b", 0.5, 0, 0.698], ["O", "4c", 0.2635, 0, 0.5965], ["O", "4c", 0.2726, 0, 0.804]], "relaxed_in": "r²SCAN+U (U = 2.3 eV on Co)", "before_relaxation": {"source": "a calculated one from the Open Quantum Materials Database", "space_group": "Amm2", "cell": {"a": 5.775, "b": 4.532, "c": 12.147}, "sites": [["Rb", "2a", 0, 0, 0], ["Rb", "2b", 0.5, 0, 0.3997], ["Ag", "2a", 0, 0, 0.7042], ["Co", "2b", 0.5, 0, 0.6982], ["O", "4c", 0.2655, 0, 0.596], ["O", "4c", 0.2752, 0, 0.8062]]}}, "notes_on_the_results": {"notes": ["Through its 4 O, Ag shares edges with 2 Co. Through its 4 O, Co shares edges with 2 Ag. That count leaves out Rb.", "Occupations of the d shells' natural orbitals, out of 1 for each spin, with U = 2.3 eV on Co: Co, majority 1.00 × 3, 0.96, 0.54 and minority 0.99, 0.95, 0.37, 0.16 × 2.", "The electrons with a U may settle in several states, and this is the lowest that a search found in this cell."]}, "run_times": {"relaxation_and_ground_state": ["The learned potential PET-OMat, first guess at the structure, which DFT may not use (8 atoms): 9 s on 4 vCPUs (Intel Xeon).", "r²SCAN+U single point, 19 runs (spin-polarised): from 11 s (8 atoms, 72 k-points) to 89 s (8 atoms, 300 k-points) on 4 vCPUs, summing to 9.1 min.", "r²SCAN+U single point, 2 runs (16 atoms, spin-polarised): 12 s (72 k-points, light settings) and 25 s (150 k-points) on 16 vCPUs (AMD EPYC).", "r²SCAN+U search for the lowest filling of the orbitals, 3 runs (spin-polarised, light settings): from 19 s to 54 s (both of those: 8 atoms, 3×3×3 k-mesh) on 4 vCPUs, summing to 99 s.", "r²SCAN+U relaxation (8 atoms, 72 k-points, spin-polarised, 7 steps): 24 s on 4 vCPUs (AMD EPYC).", "r²SCAN+U relaxation, 2 runs (8 atoms, spin-polarised): 8 s (120 k-points, 2 steps) and 10 s (96 k-points, 7 steps) on 16 vCPUs (AMD EPYC).", "r²SCAN+U single point (8 atoms, 48 k-points, light settings): 9 s on 4 vCPUs (AMD EPYC).", "r²SCAN+U single point with band energies, 2 runs (16 atoms, 150 k-points, spin-polarised): 26 s (bands at 40 k-points) and 32 s (bands at 90 k-points) on 16 vCPUs (AMD EPYC).", "Together these used 76 vCPU-minutes."]}}